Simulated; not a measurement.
{"formula": "Ce3BiTe2", "space_group": "P-3m1", "property": "band gap", "method": {"name": "HSE06, without phonons or spin–orbit coupling", "program": "dft", "known_error": "In our tests HSE06 left no gap in two magnets that are measured to have one of about 1 eV or more."}, "notes": ["The calculation keeps the crystal's symmetry, so it could miss a gap that needs orbitals or charges to order, or atoms to pair.", "The remaining notes are on the crystal's structure and ground state.", "r²SCAN leaves the 4f electron of trivalent Ce at the Fermi level, which can make an insulator a metal. A partly filled 4f shell has several states in r²SCAN, and a calculation can end in one that is up to 0.1 eV per atom above the lowest.", "r²SCAN+rVV10 can give a metal moments that are too large, or that the real one lacks, and can choose the wrong order."], "caution": "The crystal's structure or ground state is in some doubt; see the notes after the results.", "values": {"band_gap_eV": 0.0}, "structure": {"cell": {"a": 4.575, "c": 11.177}, "sites": [["Ce", "1a", 0, 0, 0], ["Ce", "2d", "1/3", "2/3", 0.3319], ["Bi", "1b", 0, 0, 0.5], ["Te", "2d", "1/3", "2/3", 0.8344]], "relaxed_in": "r²SCAN+rVV10", "starting_structure": "a calculated one from the Open Quantum Materials Database"}, "ground_state": {"method": "r²SCAN+rVV10", "program": "dft", "energy_above_hull_meV_per_atom": 1, "band_gap_eV": 0.0, "band_gap_with_spin_orbit_eV": 0.0, "magnetic_order": "ferrimagnetic"}, "notes_on_the_results": {"notes": ["Neither spin has a gap at the Fermi level in HSE06.", "The remaining notes are on the crystal's structure and ground state.", "Relaxing the crystal in its magnetic order failed or led to another order, so its structure is not its own minimum."]}, "run_times": {"this_property": ["HSE06 single point with band energies, with its SCF unconverged, 2 runs (6 atoms, 72 k-points, bands at 5 k-points, spin-polarised): 91 s to 2.6 min each on 16 vCPUs (Intel Xeon).", "PBEsol+U single point, 2 runs (6 atoms, 16 k-points, spin-polarised): 29 s to 3.9 min each on 4 vCPUs (Intel Xeon).", "PBEsol+U search for the lowest filling of the orbitals (6 atoms, 16 k-points, spin-polarised, light settings): 68 s on 4 vCPUs (Intel Xeon).", "HSE06 single point with band energies (6 atoms, 72 k-points, bands at 5 k-points, spin-polarised): 97 min on 16 vCPUs (Intel Xeon).", "Together these used 27 vCPU-hours."]}}